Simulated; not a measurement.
{"material": "amorphous SiO₂/largely crystalline HfO₂ with an oxide layer of 75% Lu and 25% W", "family": "dipole layers between amorphous silica and largely crystalline hafnia", "design": {"dopant": "W", "codopant": "Lu", "share": 75}, "added_cations_1e14_per_cm2": {"Lu": 5.44, "W": 1.81}, "method": "Learned potentials made this structure. NEP89 quenched the two films, and PET-MAD relaxed them, and then, with every mass set to 25 u, melted the middle of the stack at 5000 K, held it at 3200 K for 4.5 ps, cooled it to 1400 K in 9 ps and then to 100 K, and relaxed it. r²SCAN at 500 eV (PAW, Γ point, dipole correction) then relaxed it for up to 12 steps, towards 0.12 eV/Å. Atoms tagged 0 stayed where the potentials put them, and those tagged 2 moved as one body. The undoped stacks' and crystalline oxides' values were calculated beforehand in the DFT code, with the same PAW files. A threshold shift is the vacuum step of a blank, which is the same stack with a layer of HfO₂, less this stack's.", "check_against_measurements": "This method missed its check: for six elements, differences between mean shifts were 0.32 V off, where 0.25 was allowed and predicting no change gives 0.44. That supports a large change's direction, and not its size. The other quantities are unchecked. No measured shift was compared for Lu. No measured shift was compared for W.", "limits": "There is no silicon channel, gate metal or fixed charge, and the layer was put at the interface by hand. The potentials have no explicit long-range electrostatics. PET-MAD's energies favour large dipoles more than r²SCAN's do, so it probably exaggerates differences between layers. The slab's free faces can set its gap. The melt's height is fixed by an assumed volume for each oxide, which the added thickness mostly repeats.", "note": "This is one small glass. Its step scatters from glass to glass by 0.6 to 1.2 V, depending on the layer, so only the mean of many is a prediction. A state's shares are as the DFT code divides it among the atoms, and another division would give other shares.", "zero_of_the_shifts": "The blank only adds HfO₂ to HfO₂, which should shift nothing, yet its vacuum step lies 0.26 ± 0.05 V from that of the stack with no layer, for an unknown cause. So the zero of these shifts is unsure by about that much, and those from the blank were mostly more negative than the measured ones. This layer's mean shift is negative from the blank and positive from the stack with no layer, so the calculation doesn't show which way it moves a threshold.", "threshold_shift_of_all_cells_V": {"mean": -0.104, "standard_error": 0.07, "cells": 127, "mean_from_the_stack_with_no_layer": 0.164}, "r2SCAN": {"vacuum_step_hafnia_less_silica_eV": -0.955, "slab_gap_eV": 2.793, "highest_filled_state_shares": {"O": 0.95, "Si": 0.0, "Hf": 0.05, "W": 0.0, "Lu": 0.0}, "lowest_empty_state_shares": {"O": 0.39, "Si": 0.01, "Hf": 0.03, "W": 0.56, "Lu": 0.02}, "threshold_shift_V": -0.021, "largest_force_left_eV_per_angstrom": 0.096, "dopants": {"Lu": {"effective_coordination_number": 5.29, "oxygen_bond_angstrom": 2.203, "share_of_its_oxygens_on_Si": 0.46, "share_of_its_oxygens_on_Hf": 0.46}, "W": {"effective_coordination_number": 4.41, "oxygen_bond_angstrom": 1.807, "share_of_its_oxygens_on_Si": 0.22, "share_of_its_oxygens_on_Hf": 0.44}}, "Si_O_Si_bridges": 41, "oxygens_on_one_Si": 14, "O_O_bonds": 0}, "structure_from_the_learned_potentials": {"cell_angstrom": [10.5, 10.5, 30.0], "elements": "O O O O O O Si O Si Si Si O O O O O Si Si Si O O O O O O Si Si Si O O O Si O O O O Si O O O O Si O O O O Si Si O O Si Si O O Si O O O O O Si Si Si Si O O O Si O O O Si O O Hf O O Hf O Hf O O O Hf O Hf O O O O Hf O Hf Hf Hf Hf O O O O O O Hf O O O Hf O Hf O O O O Hf O O Hf Hf O O O Hf O O Hf O Hf O O O Hf Hf O O O Hf Hf O O O O Hf O O O O O O O O O W W O O Lu O Lu Lu O O O Lu O Lu O Lu", "tags": "10111001101101000101001001100010000101111001000010001111001111100101010121112212222122111221211121121122211112112222121221122112211122122111222111111111111111111111111", "positions_angstrom": [[8.228, 2.67, 10.128], [5.072, 6.774, 6.735], [5.624, 5.934, 10.125], [8.286, 4.126, 16.403], [1.767, 0.194, 12.77], [7.881, 7.636, 6.398], [1.552, 8.604, 6.74], [4.723, 8.505, 10.336], [4.137, 5.277, 10.061], [4.148, 9.952, 6.573], [6.871, 0.901, 11.638], [10.0, 9.74, 12.519], [2.979, 3.093, 6.642], [3.794, 2.397, 13.032], [3.766, 5.393, 8.465], [9.77, 1.144, 8.83], [4.413, 2.364, 6.874], [5.28, 8.799, 11.869], [8.202, 1.289, 9.233], [4.042, 3.767, 10.642], [1.189, 4.68, 8.224], [5.832, 3.13, 6.566], [3.786, 4.432, 15.18], [2.469, 7.542, 7.605], [9.342, 5.638, 5.677], [9.842, 5.49, 12.81], [4.289, 3.016, 14.574], [9.357, 4.074, 6.123], [6.7, 7.83, 8.589], [0.802, 9.751, 7.604], [1.008, 6.76, 9.984], [0.252, 5.694, 9.085], [4.373, 0.968, 6.025], [9.897, 6.681, 8.085], [2.63, 5.498, 6.142], [6.68, 7.947, 11.504], [3.447, 0.871, 9.027], [5.953, 2.226, 11.472], [0.787, 9.924, 10.242], [9.058, 4.164, 12.304], [7.209, 8.568, 17.95], [7.42, 2.819, 6.846], [1.883, 1.278, 8.844], [3.209, 6.112, 11.103], [0.444, 3.66, 6.036], [4.423, 2.023, 8.462], [1.805, 4.212, 6.767], [0.62, 0.262, 8.843], [5.764, 10.336, 12.235], [3.784, 10.035, 8.165], [9.432, 7.019, 6.544], [6.34, 7.835, 7.012], [1.682, 8.156, 12.008], [9.881, 4.7, 9.991], [6.017, 7.507, 10.033], [0.9, 5.618, 12.343], [8.34, 2.939, 5.437], [7.462, 1.465, 7.779], [4.264, 8.55, 13.054], [3.727, 1.07, 10.658], [4.344, 2.394, 11.438], [9.461, 3.42, 10.885], [1.733, 6.667, 11.411], [3.541, 6.37, 7.19], [8.438, 3.956, 7.522], [7.428, 0.269, 10.217], [2.795, 9.296, 5.868], [7.162, 3.325, 17.371], [5.598, 9.187, 6.448], [7.999, 1.075, 12.767], [0.24, 7.899, 6.001], [0.982, 9.603, 11.825], [7.838, 3.089, 22.544], [6.554, 0.938, 20.221], [2.721, 6.502, 20.423], [3.655, 4.857, 20.914], [7.837, 10.09, 22.545], [3.999, 1.336, 23.042], [0.808, 2.967, 19.567], [1.334, 6.585, 24.137], [7.881, 1.338, 24.502], [10.366, 6.587, 22.743], [10.365, 3.086, 22.745], [7.306, 2.698, 20.504], [2.628, 4.835, 24.513], [1.334, 3.085, 24.137], [0.977, 5.942, 19.851], [8.626, 7.499, 15.866], [9.08, 1.362, 20.85], [7.881, 4.837, 24.5], [6.588, 3.084, 24.131], [3.835, 1.403, 20.943], [9.251, 4.836, 23.029], [0.066, 1.092, 19.303], [4.138, 5.486, 16.916], [7.847, 9.949, 20.394], [0.188, 1.335, 24.557], [1.044, 2.86, 15.08], [0.608, 8.091, 14.574], [5.442, 1.334, 24.563], [8.641, 10.14, 15.37], [3.682, 8.317, 20.818], [1.334, 10.084, 24.137], [0.187, 4.836, 24.559], [2.588, 6.589, 22.556], [0.32, 4.13, 17.178], [10.182, 4.655, 19.242], [8.896, 4.809, 20.859], [2.026, 2.597, 17.042], [10.364, 10.085, 22.746], [0.456, 8.643, 17.284], [1.357, 10.259, 19.84], [5.112, 10.085, 22.75], [6.588, 6.584, 24.13], [2.628, 1.338, 24.514], [5.441, 8.334, 24.562], [5.4, 7.884, 18.823], [9.251, 1.336, 23.03], [0.574, 1.328, 17.381], [2.586, 3.09, 22.554], [7.839, 6.589, 22.544], [7.984, 6.712, 20.399], [8.14, 3.269, 18.722], [2.629, 8.338, 24.511], [4.0, 8.335, 23.04], [9.107, 8.338, 20.902], [3.681, 3.118, 19.854], [5.441, 4.835, 24.562], [7.88, 8.337, 24.499], [5.974, 4.42, 17.219], [3.241, 10.206, 20.154], [8.876, 9.146, 17.042], [0.187, 8.334, 24.559], [5.112, 3.085, 22.75], [6.539, 8.409, 20.487], [6.588, 10.084, 24.132], [9.252, 8.335, 23.029], [9.007, 6.8, 12.687], [6.484, 6.184, 19.241], [5.578, 3.334, 19.772], [5.112, 6.584, 22.748], [3.999, 4.835, 23.041], [2.586, 10.091, 22.555], [5.414, 7.015, 16.851], [3.722, 6.658, 18.709], [0.034, 2.332, 11.376], [10.045, 5.167, 14.468], [9.016, 10.361, 18.729], [6.714, 1.82, 16.998], [2.481, 6.708, 16.275], [9.023, 6.252, 18.642], [1.624, 8.239, 15.994], [10.012, 3.738, 15.542], [5.861, 2.866, 14.522], [3.24, 1.564, 18.391], [3.724, 10.394, 13.881], [4.407, 9.667, 18.552], [7.138, 1.23, 14.818], [4.83, 0.674, 17.08], [5.434, 0.018, 15.187], [3.534, 1.927, 15.655], [3.098, 4.085, 18.055], [7.428, 6.271, 17.147], [2.762, 9.597, 15.723], [9.026, 8.421, 13.924], [9.118, 2.361, 14.783], [10.258, 1.321, 13.129]]}, "structure_after_r2SCAN": {"cell_angstrom": [10.5, 10.5, 30.0], "elements": "O O O O O O Si O Si Si Si O O O O O Si Si Si O O O O O O Si Si Si O O O Si O O O O Si O O O O Si O O O O Si Si O O Si Si O O Si O O O O O Si Si Si Si O O O Si O O O Si O O Hf O O Hf O Hf O O O Hf O Hf O O O O Hf O Hf Hf Hf Hf O O O O O O Hf O O O Hf O Hf O O O O Hf O O Hf Hf O O O Hf O O Hf O Hf O O O Hf Hf O O O Hf Hf O O O O Hf O O O O O O O O O W W O O Lu O Lu Lu O O O Lu O Lu O Lu", "tags": "10111001101101000101001001100010000101111001000010001111001111100101010121112212222122111221211121121122211112112222121221122112211122122111222111111111111111111111111", "positions_angstrom": [[8.217, 2.667, 10.116], [5.072, 6.774, 6.735], [5.666, 5.899, 10.112], [8.195, 4.112, 16.231], [1.704, 0.149, 12.751], [7.881, 7.636, 6.398], [1.552, 8.604, 6.74], [4.739, 8.461, 10.323], [4.161, 5.266, 10.05], [4.148, 9.952, 6.573], [6.834, 0.882, 11.572], [9.943, 9.695, 12.407], [2.979, 3.093, 6.642], [3.717, 2.35, 12.926], [3.766, 5.393, 8.465], [9.77, 1.144, 8.83], [4.413, 2.364, 6.874], [5.269, 8.771, 11.856], [8.202, 1.289, 9.233], [4.022, 3.749, 10.592], [1.189, 4.68, 8.224], [5.832, 3.13, 6.566], [3.674, 4.36, 14.997], [2.469, 7.542, 7.605], [9.342, 5.638, 5.677], [9.903, 5.463, 12.729], [4.211, 2.948, 14.444], [9.357, 4.074, 6.123], [6.7, 7.83, 8.589], [0.802, 9.751, 7.604], [1.039, 6.743, 9.969], [0.252, 5.694, 9.085], [4.373, 0.968, 6.025], [9.897, 6.681, 8.085], [2.63, 5.498, 6.142], [6.694, 7.932, 11.519], [3.447, 0.871, 9.027], [5.925, 2.203, 11.396], [0.809, 9.885, 10.204], [9.115, 4.108, 12.291], [7.131, 8.461, 17.761], [7.42, 2.819, 6.846], [1.883, 1.278, 8.844], [3.263, 6.124, 11.09], [0.444, 3.66, 6.036], [4.423, 2.023, 8.462], [1.805, 4.212, 6.767], [0.62, 0.262, 8.843], [5.747, 10.31, 12.189], [3.784, 10.035, 8.165], [9.432, 7.019, 6.544], [6.34, 7.835, 7.012], [1.7, 8.136, 11.982], [9.891, 4.685, 9.984], [6.04, 7.475, 10.034], [0.976, 5.562, 12.31], [8.34, 2.939, 5.437], [7.462, 1.465, 7.779], [4.278, 8.498, 13.046], [3.719, 1.023, 10.64], [4.318, 2.371, 11.379], [9.481, 3.385, 10.858], [1.773, 6.646, 11.391], [3.541, 6.37, 7.19], [8.438, 3.956, 7.522], [7.401, 0.245, 10.164], [2.795, 9.296, 5.868], [7.079, 3.297, 17.19], [5.598, 9.187, 6.448], [7.972, 1.031, 12.681], [0.24, 7.899, 6.001], [0.95, 9.557, 11.788], [7.784, 2.978, 22.294], [6.479, 0.818, 19.982], [2.624, 6.397, 20.197], [3.589, 4.768, 20.668], [7.784, 9.979, 22.294], [3.946, 1.224, 22.791], [0.739, 2.856, 19.315], [1.28, 6.473, 23.886], [7.828, 1.226, 24.251], [10.312, 6.475, 22.492], [10.311, 2.975, 22.494], [7.199, 2.583, 20.279], [2.575, 4.724, 24.262], [1.28, 2.973, 23.887], [0.886, 5.823, 19.637], [8.439, 7.428, 15.584], [9.002, 1.257, 20.602], [7.827, 4.726, 24.249], [6.535, 2.973, 23.881], [3.759, 1.282, 20.707], [9.198, 4.724, 22.778], [-0.024, 0.984, 19.052], [4.012, 5.426, 16.722], [7.777, 9.831, 20.142], [0.134, 1.224, 24.307], [0.935, 2.81, 14.851], [0.392, 8.004, 14.39], [5.388, 1.223, 24.312], [8.566, 10.065, 15.168], [3.623, 8.196, 20.586], [1.281, 9.973, 23.887], [0.134, 4.725, 24.308], [2.534, 6.477, 22.305], [0.239, 4.05, 16.993], [10.084, 4.554, 19.024], [8.822, 4.713, 20.635], [1.929, 2.506, 16.845], [10.31, 9.973, 22.495], [0.305, 8.477, 17.111], [1.246, 10.14, 19.602], [5.058, 9.974, 22.499], [6.534, 6.472, 23.88], [2.575, 1.227, 24.263], [5.387, 8.222, 24.312], [5.292, 7.792, 18.632], [9.198, 1.224, 22.779], [0.466, 1.241, 17.129], [2.533, 2.978, 22.304], [7.785, 6.478, 22.294], [7.901, 6.614, 20.155], [8.056, 3.208, 18.536], [2.575, 8.226, 24.26], [3.947, 8.223, 22.789], [9.046, 8.233, 20.646], [3.553, 3.013, 19.655], [5.388, 4.723, 24.312], [7.827, 8.225, 24.248], [5.864, 4.352, 17.013], [3.121, 10.088, 19.968], [8.776, 9.035, 16.814], [0.133, 8.222, 24.309], [5.059, 2.974, 22.499], [6.466, 8.309, 20.277], [6.535, 9.972, 23.881], [9.198, 8.224, 22.778], [9.089, 6.756, 12.423], [6.368, 6.087, 19.036], [5.462, 3.174, 19.51], [5.059, 6.473, 22.497], [3.946, 4.723, 22.79], [2.533, 9.98, 22.304], [5.294, 6.95, 16.649], [3.597, 6.583, 18.476], [0.03, 2.267, 11.321], [10.009, 5.209, 14.392], [8.923, 10.278, 18.464], [6.69, 1.775, 16.836], [2.322, 6.57, 16.03], [8.92, 6.135, 18.397], [1.444, 8.102, 15.783], [9.924, 3.705, 15.373], [5.782, 2.785, 14.391], [3.099, 1.465, 18.196], [3.648, 10.346, 13.859], [4.336, 9.594, 18.393], [7.064, 1.142, 14.709], [4.804, 0.666, 17.029], [5.361, -0.058, 15.154], [3.458, 1.834, 15.493], [3.011, 3.986, 17.85], [7.304, 6.201, 16.906], [2.576, 9.466, 15.543], [8.778, 8.367, 13.644], [8.998, 2.308, 14.699], [10.232, 1.277, 13.104]]}, "run_times": ["melt and quench of 2 cells with the learned potential PET-MAD, 64 runs (167 atoms): 3,317 to 6,830 s each on 4 vCPUs (AMD EPYC).", "r²SCAN relaxation, 128 runs (167 atoms): 148 to 882 s each on 16 vCPUs (AMD EPYC, Intel Xeon).", "HSE06 single point, 4 runs (167 atoms): 535 to 853 s each on 16 vCPUs (AMD EPYC, Intel Xeon)."]}